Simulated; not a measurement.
{"formula": "TiPd2Al3", "space_group": "P4/mmm", "property": "Bader charges", "method": {"name": "r²SCAN, with Bader's analysis of the density", "program": "our DFT code", "known_error": "In our tests on over 100 crystals, our DFT code's and VASP's mean charges of an element differed by 0.01 e in the median, and by about 0.3 e at most, in perchlorates, where our DFT code's match a calculation with all the electrons."}, "notes": ["Sites are numbered by element in the order of the structure's list, and are given only where an element's atoms differ by 0.05 e or more.", "A Bader charge is not an oxidation state: in a salt it's usually smaller, and in an alloy it also counts how the atoms share the space.", "Our own script averages the atoms' charges, and gives any maximum of the density on a bond between two like atoms of a non-metal or metalloid to those atoms.", "Electrons between the atoms, as in an electride, count as an atom's unless the density has a maximum there."], "structure": {"cell": {"a": 2.989, "c": 9.983}, "sites": [["Ti", "1a", 0, 0, 0], ["Pd", "2g", 0, 0, 0.3444], ["Al", "1d", 0.5, 0.5, 0.5], ["Al", "2h", 0.5, 0.5, 0.1862]], "relaxed_in": "r²SCAN", "starting_structure": "a calculated one from the Alexandria database"}, "values": {"mean_charges_e": {"Ti": 0.79, "Pd": -1.87, "Al": 0.98}, "charges_of_unlike_sites_e": {"Al1": 1.87, "Al2": 0.54}, "mean_basin_volumes_Å3": {"Ti": 13.3, "Pd": 21.9, "Al": 10.7}}, "ground_state": {"method": "r²SCAN", "program": "our DFT code", "energy_above_hull_meV_per_atom": 29, "magnetic_order": "none"}, "run_times": {"this_property": ["Our DFT code, r²SCAN single point with Bader charges (6 atoms, 972 k-points): 19 s on 4 vCPUs (AMD EPYC)."]}}